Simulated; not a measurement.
{"series": "Guests making the same hops into vacancies of amorphous Ti₃₈B₂₅N₃₇, in which only the guest changes", "guest": "Si", "host": "amorphous Ti₃₈B₂₅N₃₇", "what": "One Si atom on a site of Ti, hopping into a vacancy of that site's element beside it. A real glass needn't diffuse by vacancies, which can close up, above all when it's warm.", "method": "Plane-wave PAW DFT in our DFT code, in neutral cells at the host's own lattice, with a Gaussian smearing of 0.1 eV and no vibrational terms. r²SCAN relaxed the atoms to about 0.025 eV/Å, and ran climbing-image elastic bands to 0.06, at the one k-point (¼, ¼, ¼) and without the program's default test that a top has only one unstable direction. Its energies are single points with a search for lower electronic states, on a shifted 2×2×2 mesh, with a smooth cutoff centred on 510 eV, and are extrapolated to no smearing. PBEsol and RPBE have the same structures, scaled to the host's volume in that functional, with no relaxation or search of their own, so a very low barrier can come out negative. They start from r²SCAN's state, or for a foreign guest from V to Ni afresh, with a moment on it.", "search": "The learned potential PET-MAD-S 1.6 tried 24 random vacancies, each with up to three of its nearest like atoms. 24 stayed open at both ends of a hop with a barrier, and each took its easiest such hop. r²SCAN ran 12 of them for the host's own atom, and these are among those that it confirmed. So they aren't a fair sample of all its sites, and probably favour that atom over a guest. A guest starts from that atom's band. The potential also relaxed three bowed paths for it, and r²SCAN ran the lowest that went another way, if that was about as low. Other neighbours' hops, and the vacancy's way back round the guest, weren't tried.", "definitions": "The substitution energy is that of exchanging a host atom for the guest, with both elements as reservoirs. It and the binding count from any lower state to which the host relaxed once its atom was put back (host_settled_by_eV). A vacancy's formation energy is against its own element too. The binding is positive where the guest makes the vacancy cheaper to form. The barrier is the path's top over its start. The activation over the host's own atom is the guest's barrier, less that atom's on the same hop and less the binding. An element's reference is its crystal, relaxed in each functional: diamond-type Si; hexagonal close-packed Ti. A rate is (kT/h) exp(−barrier/kT), with that prefactor assumed, for a guest that is already at the start. It ignores the hop back, and so is no rate of diffusion. Neighbours lie within 0.45 Å of the sum of the two covalent radii. Charges and volumes are Bader's, and are null where the program warned of unstable basins at or beside the guest, and for Be, whose charges proved erratic. Moments are Hirshfeld's, and in a host that is otherwise no magnet a small one on the cell alone may be an artefact. atoms_near lists those within 3.6 Å of the guest, by their x, y and z from it in Å. band is at the one k-point, and gives each image's distance of the guest from its start in Å, and its energy in eV. Of the other bands, an unfinished one was usually stopped as too high, so its top is no saddle, and one to no well ends under 0.05 eV below its top. band's_warnings are the program's own codes. estimated_change_at_a_relaxed_volume_eV comes from the pressures and the bulk modulus, and isn't included in any value.", "lab_check": "This sort of host hasn't been checked. In metallic glasses, changes between guests in the main method's mean activation over the host's own atom missed those in measured activation energies of diffusion by 105% of their size.", "known_errors": "Sites differ, and one guest's barriers in one host scatter by a median 60% of their mean. A missed path leaves a barrier too high. Twice as many bowed paths from another seed moved 48 barriers by a mean of 0.000 eV (0.0% of their mean size). Going from the one k-point to the mesh moved 1309 barriers of voids and vacancies by a mean of 0.05 eV (5% of their mean size), and a 3×3×3 mesh then moved 16 voids' barriers by a mean of 0.02 eV (1% of their mean size). VASP's r²SCAN, on the same structures, differed from 23 barriers by a mean of 0.005 eV (0.5% of their mean size). The test of a top's order left 13 voids' barriers unchanged, 12 of them in metallic glasses. Three more, in trial cells of nitrides, gave no comparison, as the repeat found a lower start. No larger cell was tried.", "the_host": {"cells": "3 periodic cells with no surface, chosen from four or five for a low energy and no strong Bragg peak, though so small a cell can be partly ordered or demixed. Learned potentials quenched them from the melt (NEP89, under 1 GPa, at about 7 and 8 K/ps; PET-MAD-S 1.6 at about 300 K/ps), with springs to keep hot anions from pairing. The learned PET-MAD-S 1.6 annealed each briefly and kept whichever of 400 or more local disturbances, swaps of unlike atoms among them, lowered it, and r²SCAN relaxed it to about zero stress. Such a glass can still settle further, and a deposited film can be more porous, less pure or crystalline.", "atoms_in_a_cell": {"B": 30, "N": 45, "Ti": 45}, "in_r²SCAN_without_spin": {"density_g_cm3": 4.27, "one_cell's_rough_bulk_modulus_GPa": 180, "states_at_the_Fermi_level_per_eV_and_atom": 0.31, "mean_Bader_charges_e": {"B": 0.27, "N": -1.88, "Ti": 1.7}}}, "over_the_hops": {"on_Ti_sites": {"substitution_energy_eV": {"count": 4, "mean": {"r²SCAN": 3.18, "PBEsol": 2.86, "RPBE": 2.96}, "r²SCAN's_range": [2.96, 3.37], "r²SCAN's_standard_error": 0.09, "methods'_agreement_beyond_0.05_eV": {"on_each_member's_sign": {"agree": 4, "disagree": 0}, "on_each_pair's_order": {"agree": 5, "disagree": 1}}}, "binding_to_the_vacancy_eV": {"count": 4, "mean": {"r²SCAN": 0.32, "PBEsol": 0.29, "RPBE": 0.34}, "r²SCAN's_range": [-0.17, 0.77], "r²SCAN's_standard_error": 0.2, "methods'_agreement_beyond_0.05_eV": {"on_each_member's_sign": {"agree": 4, "disagree": 0}, "on_each_pair's_order": {"agree": 6, "disagree": 0}}}, "barrier_eV": {"count": 4, "mean": {"r²SCAN": 1.03, "PBEsol": 0.98, "RPBE": 0.94}, "r²SCAN's_range": [0.64, 1.4], "r²SCAN's_standard_error": 0.16, "methods'_agreement_beyond_0.05_eV": {"on_each_member's_sign": {"agree": 4, "disagree": 0}, "on_each_pair's_order": {"agree": 6, "disagree": 0}}}, "activation_over_the_host's_own_atom_eV": {"count": 4, "mean": {"r²SCAN": -0.49, "PBEsol": -0.56, "RPBE": -0.56}, "r²SCAN's_range": [-0.81, -0.33], "r²SCAN's_standard_error": 0.11, "methods'_agreement_beyond_0.05_eV": {"on_each_member's_sign": {"agree": 4, "disagree": 0}, "on_each_pair's_order": {"agree": 3, "disagree": 2, "too_close_to_tell": 1}}}}}, "hops": [{"hop": 1, "cell": 1, "between_sites_of": "Ti", "barrier_eV": {"r²SCAN": 1.4, "PBEsol": 1.42, "RPBE": 1.34}, "end_over_start_eV": {"r²SCAN": 0.89, "PBEsol": 1.0, "RPBE": 0.92}, "substitution_energy_eV": {"r²SCAN": 2.96, "PBEsol": 2.57, "RPBE": 2.79}, "binding_to_the_vacancy_eV": {"r²SCAN": 0.19, "PBEsol": 0.2, "RPBE": 0.31}, "activation_over_the_host's_own_atom_eV": {"r²SCAN": -0.38, "PBEsol": -0.34, "RPBE": -0.48}, "barrier_of_the_host's_own_atom_eV": {"r²SCAN": 1.59, "PBEsol": 1.57, "RPBE": 1.51}, "vacancy's_formation_energy_with_no_guest_eV": {"PBEsol": 3.95, "RPBE": 3.15}, "log10_of_the_hop's_rate_per_s": {"100 °C": {"r²SCAN": -6.1, "PBEsol": -6.3, "RPBE": -5.2, "spread": 1.1}, "400 °C": {"r²SCAN": 2.6, "PBEsol": 2.5, "RPBE": 3.1, "spread": 0.6}}, "in_r²SCAN": {"with_no_vacancy": {"distance_from_the_site_Å": 0.4, "neighbours": {"B": {"count": 2, "shortest_Å": 2.23, "mean_Å": 2.23}, "N": {"count": 2, "shortest_Å": 1.79, "mean_Å": 1.81}, "Ti": {"count": 6, "shortest_Å": 2.64, "mean_Å": 2.85}}, "charge_e": 1.61, "volume_Å³": 9.7, "moment_μB": 0.0}, "at_the_start": {"neighbours": {"B": {"count": 1, "shortest_Å": 2.12, "mean_Å": 2.12}, "N": {"count": 3, "shortest_Å": 1.81, "mean_Å": 1.88}, "Ti": {"count": 6, "shortest_Å": 2.63, "mean_Å": 2.82}}, "charge_e": 1.96, "volume_Å³": 9.1, "moment_μB": 0.0, "cell's_moment_μB": 0.5, "atoms_near": "N -0.64 1.10 1.29; N -0.42 -1.50 1.08; N -0.16 1.61 -1.04; B 0.63 -0.80 -1.86; Ti -1.32 0.49 -2.22; Ti -2.00 -0.37 1.74; Ti -0.17 -2.67 -0.52; Ti 0.78 2.64 0.30; Ti 2.63 -1.39 -0.70; Ti -1.97 2.35 -0.03; N 2.52 1.67 0.69; B 2.96 0.32 1.09; B 1.25 -2.27 -2.26; B 0.57 0.19 -3.39"}, "at_the_top": {"neighbours": {"B": {"count": 1, "shortest_Å": 1.95, "mean_Å": 1.95}, "N": {"count": 2, "shortest_Å": 1.71, "mean_Å": 1.75}, "Ti": {"count": 3, "shortest_Å": 2.63, "mean_Å": 2.76}}, "charge_e": 2.5, "volume_Å³": 6.9, "moment_μB": 0.0, "cell's_moment_μB": 0.3}, "moving_most_across_the_top": "the guest", "at_the_end": {"neighbours": {"B": {"count": 2, "shortest_Å": 2.02, "mean_Å": 2.09}, "N": {"count": 3, "shortest_Å": 1.75, "mean_Å": 1.78}, "Ti": {"count": 5, "shortest_Å": 2.73, "mean_Å": 2.91}}, "charge_e": 2.9, "volume_Å³": 4.6, "moment_μB": 0.0, "cell's_moment_μB": 0.5}, "jump_Å": 2.53, "neighbours_left_behind": 5, "other_atoms_that_moved_over_1_Å": [], "band": [[0.0, 0.0], [0.2, 0.14], [0.6, 0.49], [0.8, 0.68], [1.1, 1.09], [1.4, 1.36], [1.8, 1.45], [2.1, 1.04], [2.4, 1.13], [2.5, 0.9]], "other_bands'_tops_eV": ["1.45"], "moved_with_spin": false, "rise_in_the_cell's_pressure_from_start_to_top_GPa": 0.72, "estimated_change_at_a_relaxed_volume_eV": {"barrier": 0.01}}}, {"hop": 2, "cell": 2, "between_sites_of": "Ti", "doubts": ["Some of these results are doubtful; see the notes after them."], "barrier_eV": {"r²SCAN": 1.09, "PBEsol": 1.1, "RPBE": 0.97}, "substitution_energy_eV": {"r²SCAN": 3.14, "PBEsol": 2.97, "RPBE": 2.97}, "binding_to_the_vacancy_eV": {"r²SCAN": -0.17, "PBEsol": -0.06, "RPBE": -0.12}, "activation_over_the_host's_own_atom_eV": {"r²SCAN": -0.33, "PBEsol": -0.64, "RPBE": -0.44}, "barrier_of_the_host's_own_atom_eV": {"r²SCAN": 1.58, "PBEsol": 1.79, "RPBE": 1.52}, "vacancy's_formation_energy_with_no_guest_eV": {"r²SCAN": 2.52, "PBEsol": 2.88, "RPBE": 2.03}, "log10_of_the_hop's_rate_per_s": {"100 °C": {"r²SCAN": -1.8, "PBEsol": -1.9, "RPBE": -0.2, "spread": 1.7}, "400 °C": {"r²SCAN": 5.0, "PBEsol": 4.9, "RPBE": 5.9, "spread": 1.0}}, "in_r²SCAN": {"with_no_vacancy": {"distance_from_the_site_Å": 0.5, "neighbours": {"N": {"count": 4, "shortest_Å": 1.73, "mean_Å": 1.78}, "Ti": {"count": 4, "shortest_Å": 2.94, "mean_Å": 2.98}}, "charge_e": 3.11, "volume_Å³": 3.6, "moment_μB": 0.0}, "at_the_start": {"neighbours": {"N": {"count": 4, "shortest_Å": 1.77, "mean_Å": 1.79}, "Ti": {"count": 3, "shortest_Å": 2.95, "mean_Å": 2.98}}, "charge_e": 3.12, "volume_Å³": 3.6, "moment_μB": 0.0}, "at_the_top": {"neighbours": {"B": {"count": 3, "shortest_Å": 2.11, "mean_Å": 2.23}, "N": {"count": 3, "shortest_Å": 1.74, "mean_Å": 1.78}, "Ti": {"count": 1, "shortest_Å": 3.08, "mean_Å": 3.08}}, "charge_e": 2.99, "volume_Å³": 4.3, "moment_μB": 0.0}, "moving_most_across_the_top": "the guest", "jump_Å": 2.6, "neighbours_left_behind": 5, "other_atoms_that_moved_over_1_Å": [], "band": [[0.0, 0.0], [0.9, 1.1], [1.2, 0.98], [1.5, 0.3], [2.0, 0.26], [2.2, -0.55], [2.6, -0.21]], "band's_warnings": ["neb_end_point"], "moved_with_spin": false, "rise_in_the_cell's_pressure_from_start_to_top_GPa": 0.12, "estimated_change_at_a_relaxed_volume_eV": {"barrier": 0.0}}, "notes_on_the_results": {"doubts": ["Between its ends the band dips 0.3 eV below both, so the barrier isn't that of leaving the lowest state on the way."]}}, {"hop": 3, "cell": 2, "between_sites_of": "Ti", "barrier_eV": {"r²SCAN": 0.64, "PBEsol": 0.44, "RPBE": 0.61}, "end_over_start_eV": {"r²SCAN": -0.4, "PBEsol": -0.57, "RPBE": -0.34}, "substitution_energy_eV": {"r²SCAN": 3.26, "PBEsol": 2.88, "RPBE": 2.94}, "binding_to_the_vacancy_eV": {"r²SCAN": 0.51, "PBEsol": 0.43, "RPBE": 0.51}, "activation_over_the_host's_own_atom_eV": {"r²SCAN": -0.43, "PBEsol": -0.49, "RPBE": -0.48}, "barrier_of_the_host's_own_atom_eV": {"r²SCAN": 0.56, "PBEsol": 0.5, "RPBE": 0.58}, "vacancy's_formation_energy_with_no_guest_eV": {"r²SCAN": 2.94, "PBEsol": 3.47, "RPBE": 2.65}, "log10_of_the_hop's_rate_per_s": {"100 °C": {"r²SCAN": 4.3, "PBEsol": 6.9, "RPBE": 4.6, "spread": 2.6}, "400 °C": {"r²SCAN": 8.4, "PBEsol": 9.8, "RPBE": 8.6, "spread": 1.4}}, "in_r²SCAN": {"with_no_vacancy": {"distance_from_the_site_Å": 0.3, "neighbours": {"B": {"count": 2, "shortest_Å": 2.13, "mean_Å": 2.24}, "N": {"count": 3, "shortest_Å": 1.8, "mean_Å": 1.81}, "Ti": {"count": 4, "shortest_Å": 2.78, "mean_Å": 2.87}}, "charge_e": 2.46, "volume_Å³": 5.6, "moment_μB": 0.0, "cell's_moment_μB": 0.5}, "at_the_start": {"neighbours": {"B": {"count": 1, "shortest_Å": 2.17, "mean_Å": 2.17}, "N": {"count": 3, "shortest_Å": 1.74, "mean_Å": 1.78}, "Ti": {"count": 4, "shortest_Å": 2.83, "mean_Å": 2.97}}, "charge_e": 2.59, "volume_Å³": 5.4, "moment_μB": 0.0}, "at_the_top": {"neighbours": {"N": {"count": 3, "shortest_Å": 1.69, "mean_Å": 1.74}, "Ti": {"count": 2, "shortest_Å": 2.71, "mean_Å": 2.82}}, "charge_e": 2.9, "volume_Å³": 4.9, "moment_μB": 0.0, "atoms_near": "N -1.40 -0.76 0.58; N 0.13 0.29 -1.73; N 1.00 0.52 1.35; B 2.31 -0.08 0.88; N 2.31 -0.92 -0.29; B -2.27 0.23 1.29; Ti 1.42 -1.16 -1.99; N 0.22 -2.49 -1.12; B -0.26 2.75 0.42; N 0.69 2.65 -0.72; Ti -2.79 -0.11 -0.89; Ti 2.10 2.36 0.87; N -1.99 0.97 2.50; Ti 1.55 1.86 -2.35; N -2.50 1.87 -1.31; Ti -2.51 2.38 0.62"}, "moving_most_across_the_top": "the guest", "at_the_end": {"neighbours": {"N": {"count": 4, "shortest_Å": 1.72, "mean_Å": 1.78}, "Ti": {"count": 4, "shortest_Å": 2.78, "mean_Å": 3.01}}, "charge_e": 3.11, "volume_Å³": 3.6, "moment_μB": 0.0}, "jump_Å": 2.1, "neighbours_left_behind": 6, "other_atoms_that_moved_over_1_Å": [], "band": [[0.0, 0.0], [0.6, 0.66], [1.1, 0.11], [1.3, -0.28], [1.5, 0.06], [1.7, -0.04], [1.9, -0.39], [2.1, -0.37]], "band's_warnings": ["neb_end_point"], "moved_with_spin": false, "rise_in_the_cell's_pressure_from_start_to_top_GPa": -0.3, "estimated_change_at_a_relaxed_volume_eV": {"barrier": -0.01}}}, {"hop": 4, "cell": 3, "between_sites_of": "Ti", "barrier_eV": {"r²SCAN": 1.01, "PBEsol": 0.95, "RPBE": 0.85}, "end_over_start_eV": {"r²SCAN": 0.33, "PBEsol": 0.13, "RPBE": 0.18}, "substitution_energy_eV": {"r²SCAN": 3.37, "PBEsol": 3.02, "RPBE": 3.13}, "binding_to_the_vacancy_eV": {"r²SCAN": 0.77, "PBEsol": 0.61, "RPBE": 0.65}, "activation_over_the_host's_own_atom_eV": {"r²SCAN": -0.81, "PBEsol": -0.76, "RPBE": -0.84}, "barrier_of_the_host's_own_atom_eV": {"r²SCAN": 1.06, "PBEsol": 1.11, "RPBE": 1.04}, "vacancy's_formation_energy_with_no_guest_eV": {"PBEsol": 3.96, "RPBE": 3.14}, "log10_of_the_hop's_rate_per_s": {"100 °C": {"r²SCAN": -0.8, "PBEsol": 0.1, "RPBE": 1.4, "spread": 2.2}, "400 °C": {"r²SCAN": 5.6, "PBEsol": 6.0, "RPBE": 6.8, "spread": 1.2}}, "in_r²SCAN": {"with_no_vacancy": {"distance_from_the_site_Å": 0.1, "neighbours": {"B": {"count": 1, "shortest_Å": 2.34, "mean_Å": 2.34}, "N": {"count": 4, "shortest_Å": 1.85, "mean_Å": 1.9}, "Ti": {"count": 6, "shortest_Å": 2.51, "mean_Å": 2.88}}, "charge_e": 2.32, "volume_Å³": 6.0, "moment_μB": 0.0, "cell's_moment_μB": 0.3}, "at_the_start": {"neighbours": {"N": {"count": 4, "shortest_Å": 1.7, "mean_Å": 1.75}, "Ti": {"count": 4, "shortest_Å": 2.67, "mean_Å": 2.94}}, "charge_e": 3.16, "volume_Å³": 3.4, "moment_μB": 0.0, "cell's_moment_μB": 0.1}, "at_the_top": {"neighbours": {"B": {"count": 1, "shortest_Å": 2.05, "mean_Å": 2.05}, "N": {"count": 3, "shortest_Å": 1.69, "mean_Å": 1.76}, "Ti": {"count": 2, "shortest_Å": 2.52, "mean_Å": 2.72}}, "charge_e": 2.74, "volume_Å³": 5.2, "moment_μB": 0.0, "cell's_moment_μB": 0.9, "atoms_near": "N 0.09 0.82 -1.48; N -0.50 1.20 1.19; N -0.02 -1.81 -0.15; B -0.01 0.09 2.05; N 2.48 -0.20 -0.17; Ti 1.68 -1.46 1.18; B -0.43 0.23 -2.70; B 1.11 -2.36 -1.01; Ti 2.03 -0.09 -2.11; N -3.09 0.93 0.02; Ti -1.38 -2.21 1.95; N 1.14 -1.95 -2.39; Ti -2.47 1.02 2.06; Ti -2.47 1.41 -1.99; B -1.80 -0.69 -2.90; Ti -0.57 3.20 1.28; N -2.75 -2.16 0.19; B -0.93 -0.09 3.46"}, "moving_most_across_the_top": "the guest", "at_the_end": {"neighbours": {"N": {"count": 4, "shortest_Å": 1.72, "mean_Å": 1.79}, "Ti": {"count": 3, "shortest_Å": 2.68, "mean_Å": 2.92}}, "charge_e": 3.08, "volume_Å³": 3.7, "moment_μB": 0.0}, "jump_Å": 2.21, "neighbours_left_behind": 5, "other_atoms_that_moved_over_1_Å": ["N 1.2"], "band": [[0.0, 0.0], [0.3, 0.53], [0.8, 0.74], [1.1, 0.78], [1.2, 0.53], [1.5, 0.98], [2.0, 0.9], [2.2, 0.47], [2.2, 0.24]], "moved_with_spin": false, "rise_in_the_cell's_pressure_from_start_to_top_GPa": 0.01, "estimated_change_at_a_relaxed_volume_eV": {"barrier": 0.0}}}], "run_times": ["r²SCAN relaxations and elastic bands in our DFT code, for a hop into a vacancy, 4 runs (119 atoms): 24 to 37 s each on one H200.", "searches for lower electronic states, and single points in r²SCAN, PBEsol and RPBE, in our DFT code, 6 runs (119 to 120 atoms): 26 to 88 s each on one H200.", "a search for paths on the learned potential PET-MAD-S 1.6, 4 runs (119 atoms): 689 to 912 s each on 4 vCPUs (AMD EPYC).", "r²SCAN relaxations and elastic bands in our DFT code, for a hop into a vacancy, 4 runs (119 atoms): 30 to 49 s each on one H100.", "searches for lower electronic states, and single points in r²SCAN, PBEsol and RPBE, in our DFT code, 9 runs (119 to 120 atoms): 29 to 140 s each on one H100.", "r²SCAN relaxations in our DFT code, of a guest on the host's site, 4 runs (120 atoms): 82 to 363 s each on 8 vCPUs (AMD EPYC, Intel Xeon).", "r²SCAN relaxation of an element's crystal in our DFT code, 2 runs (2 atoms): 6 to 12 s each on 8 vCPUs (AMD EPYC).", "PBEsol relaxation of an element's crystal in our DFT code, 2 runs (2 atoms): 5 to 8 s each on 8 vCPUs (AMD EPYC).", "RPBE relaxation of an element's crystal in our DFT code, 2 runs (2 atoms): 6 to 8 s each on 8 vCPUs (AMD EPYC)."]}